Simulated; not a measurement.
{"formula": "Cu2MnTi3S8", "space_group": "R-3m", "property": "surface energy and work function", "of": {"face": "(1 0 -1 1)", "termination": "half a plane of Ti, with Cu at 0.71 Å beneath it as cut"}, "method": {"name": "r²SCAN on a slab", "program": "dft", "known_error": "In our r²SCAN tests on four faces of Fe and Ni, work functions were 0.25 to 1.0 eV too low, and Fe's mean surface energy matched measurement; other magnets' are untested."}, "notes": ["The slab was started in the crystal's magnetic order, and no other was tried at the face.", "The surface stress is rough: in our test on one face of a metal, it went from 0.8 to 1.9 N/m with the mesh and the thickness.", "The moments are sizes, for each element's outermost atoms, however deep those lie. Each is within a sphere whose radius is about 0.4 of its atom's shortest bond, so a change in that bond at the face changes the value by that alone.", "The cut leaves half of one plane on each side, and a face that ends in a whole plane can have very different values.", "The cut breaks 6.9 Ti–S (2.43 to 2.46 Å) and 4.6 Cu–S (2.25 Å) bonds per nm², for the two new faces together.", "The slab is bare and stoichiometric. A learned potential (PET-OMat) chose its cut and starting positions, from which r²SCAN relaxed it. A reconstruction may have been missed, and no other thickness was tried.", "The remaining notes are on the crystal's structure and ground state.", "Without a U, r²SCAN can turn an insulating sulfide or selenide with moments into a metal, as r²SCAN did GaV₄S₈ in our tests, though most such metals had no gap in HSE06 either.", "r²SCAN can give a metal moments that are too large, or that the real one lacks, and can choose the wrong order."], "caution": "Some of these results are doubtful; see the notes after them.", "structure": {"cell": {"a": 7.029, "c": 17.559}, "sites": [["Cu", "6c", 0, 0, 0.3758], ["Mn", "3a", 0, 0, 0], ["Ti", "9d", 0.5, 0, 0.5], ["S", "6c", 0, 0, 0.2462], ["S", "18h", 0.1599, 0.8401, 0.087]], "relaxed_in": "r²SCAN", "starting_structure": "a calculated one from the Materials Project", "slab": {"atoms": 56, "thickness_A": 11.5, "surface_cell": {"a": 7.12, "b": 12.23, "gamma": 90.9}}}, "values": {"surface_energy_J_per_m2": 0.82, "work_function_eV": 4.46, "tensile_surface_stress_averaged_over_directions_N_per_m": -0.8, "outer_atoms_move_out_from_slab_middle_A": {"Ti": -0.43}, "moment_within_spheres_of_topmost_atoms_μB": {"Mn": {"least": 3.61, "greatest": 4.07}}, "their_moment_within_spheres_in_the_crystal_μB": {"Mn": 3.92}}, "ground_state": {"method": "r²SCAN", "program": "dft", "energy_above_hull_meV_per_atom": 0, "magnetic_order": "ferromagnetic"}, "notes_on_the_results": {"notes": ["Another cut of this face gives 0.89 J/m², as the mean of its two sides.", "Another cut of this face, which the learned potential puts about as low or lower, wasn't calculated to the end or failed a check."]}, "run_times": {"this_property": ["The learned potential PET-OMat, first guess at the structure, which DFT may not use (14 atoms): 6 s on 4 vCPUs (AMD EPYC).", "The learned potential PET-OMat, screening and relaxations of candidate slabs, 3 runs (at most 96 atoms): from 2.1 min (1 face) to 6.2 min (13 faces) on 16 vCPUs (AMD EPYC), summing to 10 min.", "r²SCAN relaxation in a fixed cell, 5 runs (spin-polarised, cell with vacuum): from 2.2 min (28 atoms, 36 k-points, 6 steps) to 6.8 min (42 atoms, 36 k-points, 7 steps) on 16 vCPUs, summing to 19 min.", "r²SCAN single point, 9 runs (spin-polarised): from 43 s (14 atoms, 768 k-points) to 7.6 min (28 atoms, 480 k-points) on 16 vCPUs, summing to 32 min.", "Together these used 16 vCPU-hours.", "These runs were for 5 cuts of its faces together."]}}